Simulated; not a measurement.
{"formula": "Ba6Mg11F34", "space_group": "P-1", "property": "electric field gradients and quadrupole couplings", "method": {"name": "r²SCAN", "program": "dft", "known_error": "In our tests on 74 crystals, 83 quadrupole couplings of various elements lay typically 10% from the measured ones, and within 25% four times in five, though small ones can be far off."}, "notes": ["The gradients are for atoms at rest. Vzz is the tensor's principal value of largest size. A coupling is the size of eQVzz/h, for the isotope's tabulated quadrupole moment Q (Stone, IAEA, INDC(NDS)-0833, 2021). A site's number counts its element's sites in the structure's order.", "The remaining notes are on the crystal's structure and ground state.", "The gap of a halide in r²SCAN is typically 25 to 35% too narrow, by our tests."], "caution": "Some of these results are doubtful; see the notes after them.", "structure": {"cell": {"a": 7.495, "b": 9.895, "c": 10.016, "alpha": 81.48, "beta": 72.27, "gamma": 71.82}, "sites": [["Ba", "2i", 0.212, 0.6358, 0.8444], ["Ba", "2i", 0.3257, 0.3454, 0.5314], ["Ba", "2i", 0.3615, 0.0959, 0.2305], ["Mg", "1a", 0, 0, 0], ["Mg", "2i", 0.1071, 0.7504, 0.5103], ["Mg", "2i", 0.1836, 0.4877, 0.2076], ["Mg", "2i", 0.1905, 0.0043, 0.6848], ["Mg", "2i", 0.2696, 0.2549, 0.8918], ["Mg", "2i", 0.3036, 0.7525, 0.1997], ["F", "2i", 0.0512, 0.371, 0.3601], ["F", "2i", 0.0554, 0.8641, 0.6704], ["F", "2i", 0.0603, 0.8926, 0.174], ["F", "2i", 0.0729, 0.4016, 0.8172], ["F", "2i", 0.1164, 0.1445, 0.0257], ["F", "2i", 0.1424, 0.1367, 0.5258], ["F", "2i", 0.156, 0.6266, 0.3492], ["F", "2i", 0.1999, 0.3719, 0.0569], ["F", "2i", 0.2401, 0.8968, 0.8666], ["F", "2i", 0.2648, 0.8539, 0.3647], ["F", "2i", 0.3072, 0.62, 0.0754], ["F", "2i", 0.3209, 0.1349, 0.7346], ["F", "2i", 0.3283, 0.6127, 0.5662], ["F", "2i", 0.42, 0.3602, 0.245], ["F", "2i", 0.4429, 0.3681, 0.7693], ["F", "2i", 0.4443, 0.882, 0.5967], ["F", "2i", 0.4785, 0.8619, 0.0719]], "relaxed_in": "r²SCAN", "starting_structure": "a measured one from the Crystallography Open Database"}, "values": {"sites": {"Ba1": {"Vzz_1e21_V_per_m2": -4.55, "asymmetry": 0.81, "isotope": "137Ba", "quadrupole_coupling_size_MHz": 26.0, "highest_NQR_line_MHz": 14.4}, "Ba2": {"Vzz_1e21_V_per_m2": 8.29, "asymmetry": 0.44, "isotope": "137Ba", "quadrupole_coupling_size_MHz": 47.3, "highest_NQR_line_MHz": 24.4}, "Ba3": {"Vzz_1e21_V_per_m2": -4.62, "asymmetry": 0.31, "isotope": "137Ba", "quadrupole_coupling_size_MHz": 26.4, "highest_NQR_line_MHz": 13.4}, "Mg1": {"Vzz_1e21_V_per_m2": 0.73, "asymmetry": 0.85, "Vzz_axis": "at 73° to its shortest bond (to F)", "isotope": "25Mg", "quadrupole_coupling_size_MHz": 3.52, "highest_NQR_line_MHz": 0.954}, "Mg2": {"Vzz_1e21_V_per_m2": 0.64, "asymmetry": 0.55, "Vzz_axis": "at 73° to its shortest bond (to F)", "isotope": "25Mg", "quadrupole_coupling_size_MHz": 3.08, "highest_NQR_line_MHz": 0.878}, "Mg3": {"Vzz_1e21_V_per_m2": 0.87, "asymmetry": 0.87, "Vzz_axis": "towards a neighbouring F", "isotope": "25Mg", "quadrupole_coupling_size_MHz": 4.16, "highest_NQR_line_MHz": 1.12}, "Mg4": {"Vzz_1e21_V_per_m2": -0.54, "asymmetry": 0.87, "Vzz_axis": "at 22° to its shortest bond (to F)", "isotope": "25Mg", "quadrupole_coupling_size_MHz": 2.59, "highest_NQR_line_MHz": 0.699}, "Mg5": {"Vzz_1e21_V_per_m2": -0.6, "asymmetry": 0.39, "Vzz_axis": "at 13° to its shortest bond (to F)", "isotope": "25Mg", "quadrupole_coupling_size_MHz": 2.88, "highest_NQR_line_MHz": 0.839}, "Mg6": {"Vzz_1e21_V_per_m2": 1.04, "asymmetry": 0.91, "Vzz_axis": "towards a neighbouring F", "isotope": "25Mg", "quadrupole_coupling_size_MHz": 5.01, "highest_NQR_line_MHz": 1.34}, "F1": {"Vzz_1e21_V_per_m2": 3.2, "asymmetry": 0.47}, "F2": {"Vzz_1e21_V_per_m2": 2.82, "asymmetry": 0.41}, "F3": {"Vzz_1e21_V_per_m2": -4.27, "asymmetry": 0.52}, "F4": {"Vzz_1e21_V_per_m2": 3.46, "asymmetry": 0.32}, "F5": {"Vzz_1e21_V_per_m2": 2.38, "asymmetry": 0.27}, "F6": {"Vzz_1e21_V_per_m2": 2.77, "asymmetry": 0.55}, "F7": {"Vzz_1e21_V_per_m2": -3.67, "asymmetry": 0.69}, "F8": {"Vzz_1e21_V_per_m2": 3.61, "asymmetry": 0.38}, "F9": {"Vzz_1e21_V_per_m2": -1.76, "asymmetry": 0.46}, "F10": {"Vzz_1e21_V_per_m2": -3.26, "asymmetry": 0.73}, "F11": {"Vzz_1e21_V_per_m2": -2.98, "asymmetry": 0.52}, "F12": {"Vzz_1e21_V_per_m2": 3.23, "asymmetry": 0.4}, "F13": {"Vzz_1e21_V_per_m2": 1.57, "asymmetry": 0.21}, "F14": {"Vzz_1e21_V_per_m2": 1.4, "asymmetry": 0.41}, "F15": {"Vzz_1e21_V_per_m2": -1.52, "asymmetry": 0.52}, "F16": {"Vzz_1e21_V_per_m2": -3.11, "asymmetry": 0.99}, "F17": {"Vzz_1e21_V_per_m2": 2.09, "asymmetry": 0.4}}}, "ground_state": {"method": "r²SCAN", "program": "dft", "energy_above_hull_meV_per_atom": 2, "magnetic_order": "none"}, "notes_on_the_results": {"notes": ["Where the asymmetry is near 1, Vzz's sign and axis say little."]}, "run_times": {"this_property": ["r²SCAN single point with electric field gradients (51 atoms, 75 k-points): 46 s on 16 vCPUs (AMD EPYC)."]}}